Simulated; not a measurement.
{"formula": "V3NiIr2", "space_group": "Cmmm", "property": "magnetic ground state among collinear orders", "method": {"name": "r²SCAN", "program": "dft", "known_error": "On metals of V to Ni other than oxides and halides in our tests, it told rightly whether a magnet has a net moment or is an antiferromagnet in 82 of 96, made strong magnets' net moments 14% too large on average, and gave moments to 13 of 22 that have no magnetic order. Its competing phases and elements may have used any of our builds. Put on one zero, their energies agreed within 0.13 meV per atom in nine of ten, but about one magnetic run in fifty ended in another state."}, "notes": ["The moments are spins alone, and a site's is that within a sphere whose radius is about 0.4 of its atom's shortest bond.", "A label such as V2 counts that element's sites, in the structure's order.", "The values with spin–orbit coupling rest on a further run, with no atom moved and the spins started along c. All the others leave it out.", "Plain r²SCAN's moments in the antiferromagnetic metals that we tested were about right where the measured ones are large, but 1 to 2 μB too high where those are about 2 μB or less. Plain r²SCAN also gives moments, small or large, to many metals that have no magnetic order."], "caution": "Some of these results are doubtful; see the notes after them.", "values": {"magnetic_order": "antiferromagnetic", "kind_of_order_is_decided_in_this_method": true, "net_moment_μB_per_formula_unit": 0.0, "site_moments_μB": {"V2": [0.61, -0.61]}, "with_spin_orbit": {"sizes_of_spin_moments_μB": {"V": {"from": 0.0, "to": 0.61}}}, "without_it_on_the_same_k_points": {"sizes_of_spin_moments_μB": {"V": {"from": 0.0, "to": 0.63}}}, "list_of_orders": [{"order": "the ground state's order (spins opposed in all of the V2–V2 pairs at 2.70 Å)", "energy_meV_per_magnetic_atom": -3.5}, {"order": "spins opposed in all of the V1–V2 pairs at 2.63 Å and none of the V2–V2 pairs at 2.70 Å (0.3 μB on V)", "energy_meV_per_magnetic_atom": -0.8}, {"order": "no moments", "energy_meV_per_magnetic_atom": 0}]}, "structure": {"cell": {"a": 3.776, "b": 11.245, "c": 3.679}, "sites": [["V", "2a", 0, 0, 0], ["V", "4i", 0, 0.3373, 0], ["Ni", "2c", 0.5, 0, 0.5], ["Ir", "4j", 0, 0.1616, 0.5]], "relaxed_in": "r²SCAN", "starting_structure": "a calculated one from the Alexandria database"}, "ground_state": {"method": "r²SCAN", "program": "dft", "energy_above_hull_meV_per_atom": 48}, "notes_on_the_results": {"notes": ["By their coarse meshes of k-points, the list's energies can be several meV off.", "Spins are opposed in all of the V2–V2 pairs at 2.72 Å and in all at 3.66 Å. The spins form alternating (010) layers, 2.0 to 3.7 Å apart. DFT often gives a metal weak moments that the real one lacks, so this one's may not be real.", "This is the lowest state found from 15 collinear starts. The list's distances and energies, per magnetic atom, are from rougher runs with fewer k-points, on the structure relaxed from parallel spins. With the two compared states relaxed and with the full k-points, this state lies 5.4 meV per magnetic atom below the state without moments. The atoms that count as magnetic here are 2/3 of the V."]}}